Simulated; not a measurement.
{"defect": "interstitial H", "place": "0.4 Å into the monolayer MoS₂ from interface 2, monolayer MoS₂ over amorphous SiO₂", "stack": "amorphous SiO₂ on monolayer MoS₂", "series": ["interstitial H in a stack of amorphous SiO₂ on monolayer MoS₂, by its depth at interface 2, monolayer MoS₂ over amorphous SiO₂"], "model": "The clean cell has 183 atoms and is 12.7 × 11.0 Å in the plane. It repeats 6 Å of monolayer MoS₂ and 16 Å of amorphous SiO₂, with no vacuum. The periodic stack alternates unstrained monolayer MoS₂ with amorphous SiO₂, whose outermost O atoms are 14 Å apart, across van der Waals gaps. The oxide's faces have 2.9 hydroxyl groups per nm². The oxide was melted and quenched alone, between flat walls, on the learned potential NEP89, and then annealed on the learned potential PET-MAD, while a restraint kept the film from polarising along the normal. This one was chosen from 8 that r²SCAN+rVV10 relaxed, by their energies, gaps, built-in fields and odd coordinations. r²SCAN+rVV10 aged it by keeping whichever of 84 local disturbances lowered it, and relaxed its atoms and its period. It is one model of many possible local structures.", "method": "Plane-wave PAW DFT in our DFT code, with waves that fade out about a cutoff of 510 eV and end at 561, the one k-point (¼, ¼, ¼) and 0.01 eV of Gaussian smearing. The meta-GGA r²SCAN and the screened hybrid HSE06 each relaxed all the atoms, at a fixed lattice. In this stack r²SCAN has rVV10 and HSE06 has D3(BJ), and the others have no dispersion. In the model that corrects for periodic images, the sheet has its bulk crystal's permittivities over one layer's spacing, and a further 0.6 Å of vacuum, with smoothed edges, parts it from the insulator on each side. That width was fitted to the far atoms' potentials in 58 charged states of such stacks with glasses, and in five with h-BN. The learned potential PET-MAD, which knows no charge, relaxed 74 starts near this site and proposed 22 forms. Rough neutral single points, and then the relaxed states' orbitals, suggested which charges could be stable with the Fermi level between about -1.6 and 3.7 eV on HSE06's scale below. No charge past ±4 was tried, nor past ±2 in a cell that differs from the clean one only by an O atom or an added H. r²SCAN relaxed the likeliest forms, and some that were built by rule, with the charge +1, 0 or −1. In each charge that it held, it also relaxed any new form among the lowest two that another learned potential found from those forms and 32 or more distortions. That search had two rounds, whose starts and forms are counted together, repeats included. The second had more and other distortions, and handed up to twice as many forms to r²SCAN. HSE06 relaxed the lowest of them and further starts, with the charge +1, 0 or −1. Each charge's lowest state was then solved again, in every functional, with a free spin and a search for lower electronic states. A charge counts only if it stays at the defect. Its periodic images are removed by this study's own solution of Komsa and Pasquarello's model, with a Gaussian charge and a fitted dipole between layers of calculated permittivity, lined up at the far atoms. As a check, HSE06 relaxed each state again in a cell of twice the area, without that search. A layer's band edges are calculated apart, in the same functional on a k-mesh, and lined up by the potential at its inner atoms. They are the bulk material's, and lack a thin layer's confinement, though a monolayer's are those of the lone sheet. A crystal's have r²SCAN's shift from spin–orbit coupling, which nothing else has, and a glass's lie in the tails of its bands. No energy has vibrations or temperature.", "known_errors": "Against 10 measured levels of dangling bonds at Si and SiC under SiO₂, HSE06 was 0.58 eV off on average (28% of the gap). That failed our check, as it did no better between like cases than predicting no change. On Si its +1/0 levels were on average 0.31 eV too low (28%), and its 0/−1 levels 0.13 eV too high (12%). On SiC those of a C adatom over a second-layer C, which may not be the measured centre, were 2.01 eV too high (62%). Against 46 measured levels of main-group defects in bulk crystals, placed in the middle of such stacks' channels, HSE06 gave a value for 43, and was 0.13 eV off on average (7% of the gap). That missed our marks, but beat predicting no change between like cases. Against 24 measured levels of transition metals placed likewise, HSE06 was 0.18 eV off on average (13% of the gap). That passed our check. Against 9 measured levels in insulators, which are less surely assigned, HSE06 gave a value for 7, and was 0.54 eV off on average (8% of the insulator's calculated gap), mostly too low. That missed our marks, but beat predicting no change between like cases. Against 36 measured valence offsets at insulators, HSE06 was 0.73 eV off on average (36% of their size), mostly too low. That missed our marks, but beat predicting no change between like cases. HSE06's isotropic hyperfine couplings were a median of 22% from 9 measured ones. That missed our marks, but beat predicting no change between like cases. This stack's HSE06 barrier for holes from MoS₂ into amorphous SiO₂, as a mean over its interfaces, is 1.17 eV (30%) under one laboratory's measurement. A 4×4 k-mesh moved r²SCAN's formation energies of seven defects by up to 0.03 eV (about 1%) in a stack on Si that is 12 Å wide, and a Si vacancy's by 0.18 eV (about 5%) in one of 11 Å. The search for forms had one round unless the method says two, and it can miss a lower one, above all in a glass. After one round, a harder search put some charge over 0.1 eV lower in r²SCAN in 18 of 70 random defects, by 0.55 eV on average (19% of those formation energies) and up to 1.3. After two, a third round did so in 8 of 50 others, by 0.47 eV on average (23% of those formation energies) and up to 1.0. A state with fewer than two unpaired electrons had our DFT code's light search for lower electronic states, and its standard one lowered none of 180 such states. In 139 defects, VASP's r²SCAN levels on the same structures differed by 0.02 eV on average (0.8% of the first layer's HSE06 gap).", "notes": ["In HSE06's charge +1 the whole sheet has slid along the film, as only so small a cell allows. That is in its energy."], "conventions": "Edges, levels and orbitals count from each functional's own valence edge of monolayer MoS₂, where that layer comes nearest to the defect. A formation energy has the Fermi level there, and exchanges atoms with H₂ molecules. Atoms keep their numbers in the clean stack. The near atoms' places count from the defect's centre, with z across the layers. Each is at its periodic image nearest that, so a bond may cross the cell's edge. An IAO charge is an atom's charge in our DFT code's intrinsic atomic orbitals. A distortion leaves out any shift of the whole sheet against the film.", "band_edges_eV": {"HSE06": {"monolayer MoS₂": {"valence": 0.0, "conduction": 2.12}, "amorphous SiO₂": {"valence": -2.77, "conduction": 4.7}}, "HISS": {"monolayer MoS₂": {"valence": 0.0, "conduction": 2.14}, "amorphous SiO₂": {"valence": -3.4, "conduction": 5.14}}, "TASK": {"monolayer MoS₂": {"valence": 0.0, "conduction": 1.76}, "amorphous SiO₂": {"valence": -2.4, "conduction": 6.1}}, "r²SCAN": {"monolayer MoS₂": {"valence": 0.0, "conduction": 1.73}, "amorphous SiO₂": {"valence": -2.14, "conduction": 4.1}}}, "lowest held charges as the Fermi level rises through the gap of monolayer MoS₂": {"HSE06": ["+1", "−1"], "HISS": ["+1", "0", "−1"], "TASK": ["+1", "0"], "r²SCAN": ["+1", "−1"]}, "charge_transition_levels": [{"charges": "+1/0", "eV": {"HSE06": 1.93, "HISS": 1.96, "TASK": 1.69, "r²SCAN": 1.65}, "against monolayer MoS₂": {"in the gap": ["HSE06", "HISS", "TASK", "r²SCAN"]}, "in_HSE06": {"both_charges_can_be_the_lowest": false, "mass_weighted_distortion_angstrom_root_u": 5.2, "note": "The two charges differ in their bonds, so the distortion and any relaxation energy include that rebonding, which may have a barrier.", "from the edges of monolayer MoS₂, eV": {"over_valence": 1.93, "under_conduction": 0.19}, "from the edges of amorphous SiO₂, eV": {"over_valence": 4.71, "under_conduction": 2.76}, "at the fixed atoms of charge 0": {"vertical_level_eV": 0.71, "relaxation_energy_eV": 1.22}, "eV in a cell of twice the area": 1.83}}, {"charges": "+1/−1", "eV": {"HSE06": 1.9, "HISS": 1.98, "TASK": 1.77, "r²SCAN": 1.62}, "against monolayer MoS₂": {"in the gap": ["HSE06", "HISS", "r²SCAN"], "over the conduction edge": ["TASK"]}, "in_HSE06": {"both_charges_can_be_the_lowest": true, "mass_weighted_distortion_angstrom_root_u": 6.8, "note": "The two charges differ in their bonds, so the distortion and any relaxation energy include that rebonding, which may have a barrier.", "from the edges of monolayer MoS₂, eV": {"over_valence": 1.9, "under_conduction": 0.22}, "from the edges of amorphous SiO₂, eV": {"over_valence": 4.67, "under_conduction": 2.8}, "eV in a cell of twice the area": 1.89}}, {"charges": "0/−1", "eV": {"HSE06": 1.86, "HISS": 1.99, "TASK": 1.85, "r²SCAN": 1.6}, "against monolayer MoS₂": {"in the gap": ["HSE06", "HISS", "r²SCAN"], "over the conduction edge": ["TASK"]}, "in_HSE06": {"both_charges_can_be_the_lowest": false, "mass_weighted_distortion_angstrom_root_u": 2.7, "note_on_the_distortion": "Its largest move is H177's, about 6 Å from the defect, and may be a rearrangement of the stack's own. The atoms within 5 Å of the defect give 1.4 Å√u.", "from the edges of monolayer MoS₂, eV": {"over_valence": 1.86, "under_conduction": 0.26}, "from the edges of amorphous SiO₂, eV": {"over_valence": 4.63, "under_conduction": 2.84}, "at the fixed atoms of charge 0": {"vertical_level_eV": 2.19}, "at the fixed atoms of charge −1": {"vertical_level_eV": 1.63, "relaxation_energy_eV": 0.23}, "eV in a cell of twice the area": 1.94}}], "U = E(q+1) + E(q−1) − 2E(q), in eV, by q": {"0": {"HSE06": -0.08, "HISS": 0.03, "TASK": 0.16, "r²SCAN": -0.06}}, "charge_states": [{"charge": "+1", "formation_energy_eV": {"HSE06": -0.53, "HISS": -0.58, "r²SCAN": -0.17}, "in_HSE06": {"net_spin_moment_mu_B": 0, "atoms": [{"atom": "H184", "bonds_angstrom": {"O147": 1.003}, "iao_charge": 0.39}], "new_bonds_angstrom": {"O147–H184": 1.0}, "largest_move_of_a_host_atom_angstrom": {"within 5 Å": 0.55, "beyond": 0.57}, "included_correction_for_periodic_images_eV": 0.13, "near_atoms_angstrom": {"S44": [-0.93, -0.19, 1.06], "H184": [-1.7, 0.19, -0.78], "S14": [2.24, -0.19, 1.05], "S16": [0.64, 2.55, 1.06], "O147": [-2.45, 0.34, -1.43], "Mo12": [0.65, -1.12, 2.57], "S5": [0.65, -2.95, 1.04], "Mo48": [-0.95, 1.65, 2.58], "H181": [-3.3, 0.2, -0.95], "O105": [-1.02, 1.97, -2.85], "S47": [-2.53, 2.56, 1.03], "Mo42": [-2.53, -1.12, 2.57], "Mo26": [2.22, 1.63, 2.6], "O133": [2.41, 2.55, -1.61], "Si69": [-2.27, 0.98, -3.03], "H182": [3.07, 2.63, -0.92], "O123": [2.99, 0.27, -2.9]}}, "change of HSE06's formation energy in a cell of twice the area, eV": 0.1, "higher_forms_without_the_electronic_search": {"r²SCAN": [{"eV_higher": 0.5, "net_spin_moment_mu_B": 0, "new_bonds_angstrom": {"O123–H184": 0.98}}]}}, {"charge": "0", "formation_energy_eV": {"HSE06": 1.41, "HISS": 1.38, "r²SCAN": 1.48}, "in_HSE06": {"net_spin_moment_mu_B": 1, "atoms": [{"atom": "H184", "bonds_angstrom": {"S44": 1.374}, "iao_charge": 0.1}, {"atom": "Mo42", "bonds_angstrom": {"S43": 2.36, "S33": 2.368, "S36": 2.369, "S34": 2.396, "S37": 2.398, "S44": 2.696}, "iao_charge": 0.41, "iao_charge_in_the_clean_stack": 0.41}], "new_bonds_angstrom": {"S44–H184": 1.37}, "largest_move_of_a_host_atom_angstrom": {"within 5 Å": 0.2, "beyond": 0.11}, "hirshfeld_spins": {"Mo42": 0.68, "S44": 0.12}, "hyperfine_couplings_MHz": [{"atom": "H184", "isotope": "H-1", "isotropic": 205.6, "principal_values": [204.4, 205.1, 207.2]}, {"atom": "S44", "isotope": "S-33", "isotropic": 152.1, "principal_values": [139.6, 153.1, 163.5]}, {"atom": "Mo42", "isotope": "Mo-95", "isotropic": 41.7, "principal_values": [6.9, 35.6, 82.7]}, {"atom": "Mo45", "isotope": "Mo-95", "isotropic": -5.3, "principal_values": [-9.0, -4.9, -2.0]}], "localised_orbitals": [{"eV": 0.68, "spin": "up", "filling": 1.0, "share_on_the_near_atoms": 0.67, "largest_shares": {"Mo42": 0.37, "S44": 0.11, "H184": 0.08}}], "included_correction_for_periodic_images_eV": 0.0, "near_atoms_angstrom": {"H184": [0.0, 0.0, 0.0], "S44": [-0.81, -0.49, 0.99], "S16": [0.67, 2.21, 1.15], "S14": [2.28, -0.55, 1.14], "O147": [-2.37, 0.43, -1.47], "Mo48": [-0.92, 1.29, 2.65], "Mo12": [0.68, -1.47, 2.64], "H181": [-3.16, -0.01, -1.17], "S47": [-2.53, 2.2, 1.14], "S5": [0.66, -3.32, 1.13], "Mo26": [2.25, 1.28, 2.69], "O105": [-1.1, 2.16, -2.89], "O133": [2.42, 2.6, -1.54], "Si69": [-2.32, 1.08, -2.94], "Mo42": [-2.56, -1.52, 2.77], "H182": [3.08, 2.53, -0.84], "O123": [2.98, 0.44, -3.0], "S43": [-0.92, -0.56, 4.17], "S37": [-4.1, -0.58, 1.18], "S34": [-2.53, -3.3, 1.17], "S36": [-4.12, -0.55, 4.26], "S33": [-2.51, -3.35, 4.26]}}, "change of HSE06's formation energy in a cell of twice the area, eV": 0.0, "higher_forms_without_the_electronic_search": {"r²SCAN": [{"eV_higher": 0.71, "net_spin_moment_mu_B": 1}, {"eV_higher": 0.88, "net_spin_moment_mu_B": 1, "new_bonds_angstrom": {"O162–H184": 0.96}, "broken_bonds_angstrom": {"Si58–O162": 3.07}}]}}, {"charge": "−1", "formation_energy_eV": {"HSE06": 3.26, "HISS": 3.37, "r²SCAN": 3.08}, "in_HSE06": {"net_spin_moment_mu_B": 0, "atoms": [{"atom": "H184", "bonds_angstrom": {"S44": 1.394}, "iao_charge": 0.02}], "new_bonds_angstrom": {"S44–H184": 1.39}, "largest_move_of_a_host_atom_angstrom": {"within 5 Å": 0.39, "beyond": 1.08}, "localised_orbitals": [{"eV": 1.72, "spin": "both", "filling": 1.0, "share_on_the_near_atoms": 0.66, "largest_shares": {"Mo42": 0.38, "S44": 0.08, "H184": 0.07}}], "included_correction_for_periodic_images_eV": -0.1, "near_atoms_angstrom": {"H184": [0.24, 0.17, 0.04], "S44": [-0.7, -0.39, 0.9], "S14": [2.33, -0.47, 1.14], "S16": [0.71, 2.29, 1.15], "O147": [-2.37, 0.4, -1.48], "Mo12": [0.71, -1.37, 2.63], "Mo48": [-0.87, 1.33, 2.63], "H181": [-3.16, 0.04, -1.06], "S5": [0.68, -3.25, 1.14], "S47": [-2.5, 2.26, 1.14], "O105": [-1.12, 2.14, -2.91], "Mo26": [2.29, 1.36, 2.69], "O133": [2.42, 2.58, -1.53], "Si69": [-2.34, 1.06, -2.93], "H182": [3.05, 2.5, -0.81], "Mo42": [-2.52, -1.44, 2.86], "O123": [2.97, 0.42, -3.03]}}, "change of HSE06's formation energy in a cell of twice the area, eV": 0.08, "higher_forms_without_the_electronic_search": {"HSE06": [{"eV_higher": 0.18, "net_spin_moment_mu_B": 0, "new_bonds_angstrom": {"Si70–H184": 1.48}}], "r²SCAN": [{"eV_higher": 0.07, "net_spin_moment_mu_B": 0, "new_bonds_angstrom": {"Si70–H184": 1.49}}, {"eV_higher": 0.35, "net_spin_moment_mu_B": 0, "new_bonds_angstrom": {"Si58–H184": 1.5}}, {"eV_higher": 0.46, "net_spin_moment_mu_B": 0, "new_bonds_angstrom": {"Si89–H184": 1.51}}, {"eV_higher": 0.59, "net_spin_moment_mu_B": 0, "new_bonds_angstrom": {"Si81–H184": 1.5}}, {"eV_higher": 0.78, "net_spin_moment_mu_B": 0, "new_bonds_angstrom": {"Si69–H184": 1.56}}, {"eV_higher": 0.87, "net_spin_moment_mu_B": 0, "new_bonds_angstrom": {"Si86–H184": 1.51}}]}}], "agreement_of_the_functionals": {"formation_energies_of_one_sign": "3 of 3"}, "run_times": ["r²SCAN relaxation in our DFT code, 28 runs (183 to 184 atoms): 63 to 1,449 s each on 16 vCPUs (AMD EPYC, AMD EPYC 9755, Intel Xeon).", "search of the defect's forms with the learned potential PET-MAD, 2 runs (184 atoms): 311 to 423 s each on 16 vCPUs (AMD EPYC, Intel Xeon).", "r²SCAN single point with a search for lower states in our DFT code, 4 runs (183 to 184 atoms): 185 to 393 s each on 16 vCPUs (AMD EPYC, Intel Xeon).", "r²SCAN rough single points on the proposed forms in our DFT code, 6 runs (184 atoms): 62 to 91 s each on 16 vCPUs (AMD EPYC, Intel Xeon, Intel Xeon 6975P-C).", "relaxations with a learned potential, and not DFT, 6 runs (184 atoms): 8 to 16 s each on one shared H100.", "HSE06 relaxation in our DFT code, 5 runs (183 to 184 atoms): 453 to 3,261 s each on 16 vCPUs (AMD EPYC, Intel Xeon).", "HSE06 single point with a search for lower states in our DFT code, 7 runs (183 to 184 atoms): 909 to 2,779 s each on 16 vCPUs (AMD EPYC, Intel Xeon).", "HISS single point with a search for lower states in our DFT code, 4 runs (183 to 184 atoms): 1,029 to 4,049 s each on 16 vCPUs (AMD EPYC, Intel Xeon).", "TASK single point with a search for lower states in our DFT code, 4 runs (183 to 184 atoms): 193 to 488 s each on 16 vCPUs (AMD EPYC, Intel Xeon).", "HSE06 relaxation in our DFT code (366 atoms): 61 s on one H200.", "HSE06 relaxation in our DFT code, 3 runs (367 atoms): 1,501 to 2,334 s each on 32 vCPUs (AMD EPYC, Intel Xeon)."]}